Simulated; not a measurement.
{"formula": "Ru2GaGe", "space_group": "P4/mmm", "property": "Mössbauer parameters", "of": {"nucleus": "99Ru"}, "method": {"name": "r²SCAN", "program": "dft", "known_error": "In our tests its isomer shifts missed 11 measured ones by 0.06 mm/s on average, of a range of 1.9."}, "notes": ["The parameters are for atoms at rest. Velocities are for the γ ray of 89.4 keV. The coupling is eQVzz, for the excited level's tabulated quadrupole moment Q of +231 mb (Stone, IAEA, INDC(NDS)-0833, 2021).", "The isomer shift is against Ru metal, from the density at the nucleus by a straight line that is fitted to the measured shifts of 11 sites. Four of those are complex ions, which we calculated in salts of our own choice. We haven't compared this nucleus's calculated couplings with measured ones."], "caution": "The crystal's structure or ground state is in some doubt; see the notes after the results.", "structure": {"cell": {"a": 4.242, "c": 2.999}, "sites": [["Ru", "2e", 0, 0.5, 0.5], ["Ga", "1a", 0, 0, 0], ["Ge", "1c", 0.5, 0.5, 0]], "relaxed_in": "r²SCAN", "starting_structure": "a calculated one from the Open Quantum Materials Database"}, "values": {"sites": {"Ru": {"isomer_shift_mm_per_s": -0.62, "quadrupole_coupling_mm_per_s": -0.15, "Vzz_1e21_V_per_m2": -1.96, "asymmetry": 0.65, "Vzz_axis": "at right angles to c"}}}, "ground_state": {"method": "r²SCAN", "program": "dft", "energy_above_hull_meV_per_atom": 8, "magnetic_order": "none"}, "notes_on_the_results": {"notes": ["By Löwdin's projections, Ru's d orbitals hold 7.56 electrons, and dxy + dx²−y² − (dxz + dyz)/2 − dz² is −0.05, with z along the axis of Vzz. These counts move charge from anions to cations, so they compare only between sites with like neighbours, and to about 0.03 electron. A positive imbalance makes Vzz more positive, but uneven p orbitals, which aren't counted, often outweigh it.", "The remaining notes are on the crystal's structure and ground state.", "Another structure of this formula, one from the Materials Project in space group Fm-3m, lies 7 meV per atom below the crystal."]}, "run_times": {"this_property": ["r²SCAN single point with electric field gradients (4 atoms, 17,576 k-points): 14 s on 16 vCPUs (AMD EPYC).", "r²SCAN single point with electric field gradients (4 atoms, 7,056 k-points): 31 s on 4 vCPUs (Intel Xeon).", "r²SCAN single point (4 atoms, 3,630 k-points): 16 s on 4 vCPUs (AMD EPYC).", "Together these used 6.9 vCPU-minutes."]}}